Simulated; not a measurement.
{"formula": "YTaO4", "space_group": "C2/c", "property": "point defect", "of": {"defect": "Ti on Ta's site"}, "method": {"name": "r²SCAN supercell at one k-point, searched from several starting structures in PBEsol, relaxed in VASP, given its energies by single points in our DFT code, corrected for its size, and set against HSE06's band edges", "program": "VASP 6.6.1 for the supercells' structures, with our DFT code for their energies, our DFT code for the band edges and the permittivity, and pydefect 0.10.1 for the correction", "known_error": "Twenty-four acceptors' levels were 0.26 eV from measured ones on average, and mostly too deep, and localised holes were up to 0.8 eV too deep; formation energies were 0.5 eV off for Schottky and Frenkel pairs, nearly all in halides, and a like calculation of neutral oxygen vacancies was 0.8 eV off. All those tests but the oxygen vacancies' had VASP's energies for the supercells, and not our DFT code's. The cells weren't relaxed again in our DFT code, which would usually change the energies only slightly. A capture's relaxation and emission peak are more sensitive to that."}, "notes": ["Charges from +3 to −2 were calculated, in a supercell of 60 atoms whose images lie 9.8 Å apart. There, at one mean-value k-point, away from Γ, VASP relaxed 15 defect structures with PBEsol, and then, with r²SCAN, the best at each charge that the defect held. A relaxation stops, often at its first step in the second functional, once it is predicted to gain under 4 meV more in the first or 8 meV in the second, and that gain is counted. One that runs out of steps may have up to 50 meV left. The size correction (after Kumagai and Oba) uses a static permittivity of 13 to 29 by axis.", "Where Ti has a partly filled d or f shell, its levels are less sure, since r²SCAN misplaces such a shell.", "The remaining notes are on the crystal's structure and ground state.", "In a wide-gap oxide of Ti, V, Nb, Ta, Mo or W, the gap in r²SCAN is typically 0 to 15% below the measured edge of absorption, by our tests."], "caution": "Some of these results are doubtful; see the notes after them.", "values": {"host_band_gap_eV": 5.71, "stable_charges": null, "transition_levels": [{"charges": "+2/0", "above_valence_band_eV": null, "below_conduction_band_eV": null}, {"charges": "0/-1", "above_valence_band_eV": 1.12, "below_conduction_band_eV": 4.59, "kind": "hole localised at the defect"}, {"charges": "-1/-2", "above_valence_band_eV": 5.24, "below_conduction_band_eV": 0.48}], "formation_energy_with_fermi_level_at_valence_band_top_eV": {"+2": 0.04, "+1": null, "0": 1.49, "-1": 2.62, "-2": 7.85}, "formation_energy_with_fermi_level_in_mid_gap_eV": -0.24, "growth_for_these_energies": {"favours_the_defect": "most", "chemical_potentials_from_elements_at_0_K_eV": {"Ti": -7.83, "Ta": -8.58}, "in_equilibrium_with": ["O₂ gas at 1000 K and 1 bar", "solid Y₂Ti₂O₇ from the Materials Project"]}, "unpaired_electrons": {"+2": 1, "0": 1, "-1": 0, "-2": 1}, "capture_of_a_carrier": {"charge_before": 0, "captures": "electron", "zero_phonon_line_eV": 4.59, "relaxation_energy_eV": 1.24, "mean_phonon_energy_meV": 54, "huang_rhys_factor": 23.0, "classical_barrier_to_nonradiative_capture_eV": 2.25, "emission_peak_if_radiative_eV": 3.35, "emission_width_at_300_K_eV": 0.69}}, "structure": {"cell": {"a": 6.99, "b": 10.966, "c": 5.06, "beta": 130.65}, "sites": [["Y", "4e", 0, 0.1314, 0.25], ["Ta", "4e", 0, 0.6018, 0.25], ["O", "8f", 0.1575, 0.2903, 0.6607], ["O", "8f", 0.2426, 0.4686, 0.2118]], "relaxed_in": "r²SCAN", "starting_structure": "a calculated one from the Materials Project"}, "ground_state": {"method": "r²SCAN", "program": "our DFT code", "energy_above_hull_meV_per_atom": 0, "magnetic_order": "none"}, "notes_on_the_results": {"notes": ["Aligned by the mean electrostatic potential, HSE06's valence-band top lies 0.72 eV below r²SCAN's, and its conduction-band bottom 0.36 eV above r²SCAN's, whose gap is 4.63 eV with the supercell's settings. These values leave out spin–orbit coupling, which hardly changes the ground state's gap. Unless it is said below, a deep level stays put while those edges move, so its depth changes by that edge's shift.", "The formation energies and levels are from single points in our DFT code with r²SCAN, at the same k-point, on the structures that VASP relaxed: the perfect cell's and the defect's at charges of +2, +1, 0, −1 and −2, and also as the trapped hole distorts it. The elements' energies are our DFT code's too, as the chemical potentials are. The structures, the spins, the orbitals that decide which states count and the relaxation that follows a capture are VASP's. So are r²SCAN's own gap and band edges above, and the energy by which the perfect crystal traps a carrier, which therefore compares only roughly with the energies here.", "The level (+2/0) isn't settled, since if the localised hole comes out too deep, it comes out too near the valence band. At the level (0/−1) the hole is localised on a single O (one with 1 Ti and 2 Y neighbours). Its energy is taken from the orbital that it empties, in the distorted cell with that orbital filled, since r²SCAN would spread it out, and moves with the valence-band top from r²SCAN to HSE06.", "At a charge of −1, it has 4 O at 1.81 to 1.94 Å, where Ta had 4 O at 1.86 to 1.94 Å. At a charge of −2, with one unpaired electron and 88% of the atoms' spin on one Ti, it has 4 O at 1.91 to 2.03 Å, where Ta had 4 O at 1.86 to 1.94 Å. At a charge of +2, with one unpaired electron and 69% of the atoms' spin on two O, it has 6 O at 1.86 to 2.02 Å, where Ta had 4 O at 1.86 to 1.94 Å, and lies 0.5 Å off the site, and one O atom has moved 1.2 Å off its site. At a charge of 0 the defect has the localised hole. 72% of its orbital is on one O, with 7% on another O nearby. The first O's bond to Ti, of 1.81 Å, lengthens by 0.19 Å, and its 2 bonds to Y, of 2.26 to 2.36 Å, lengthen by 0.09 Å.", "At a charge of +1 it or the atoms near it can rearrange, but the best such structure that was found didn't come out stable: it has 6 O at 1.89 to 2.03 Å, where Ta had 4 O at 1.86 to 1.94 Å, and lies 0.4 Å off the site, and 2 O atoms have moved 0.7 Å off their sites.", "At a charge of 0 the defect can capture an electron from the conduction-band bottom, which frees 4.59 eV. The atoms then move, by 2.4 amu^½ Å in mass-weighted distance, and give 1.24 eV to phonons, so the emission peaks at 3.35 eV. Of that relaxation, 0.38 eV is the correction for the cell's size, mostly for the ions' polarisation beyond it. The motion and its forces are only those within the cell. By the forces that set off that motion, the phonons' mean energy is 54 meV, and so the Huang–Rhys factor is 23. That makes the band 0.61 eV wide at half its height in the cold, and 0.69 eV at 300 K. The two states' parabolas cross 2.3 eV up, which is the classical barrier to capture without light. Any error in HSE06's gap passes into these energies. Stiff modes rule the phonons' mean energy, so the Huang–Rhys factor is a lower bound. The electron is taken from its band's edge, though by this method it first traps itself in this crystal, by 0.62 eV, which would lower the zero-phonon line by as much. In our tests in GaN, this method's emission peaks were 0.15 to 0.9 eV too low.", "By this method a hole also traps itself in the perfect crystal, by 0.46 eV, so no more than the rest of its depth binds it to the defect.", "O₂ is taken as no richer than at 1000 K and 1 bar, and all else is at 0 K. With the Fermi level less than 3.10 eV below the conduction-band bottom its energy is below zero, so it would form until it had pushed the Fermi level back.", "By this method, the last electron at a charge of −2 is bound hardly more deeply, if at all, than one that traps itself in the perfect crystal, which gains 0.62 eV with its self-interaction avoided. So it may belong or pass to the host, and that charge may not be stable. Only the nearest neighbours are listed, so longer bonds may be left out. In such a compound of Ta, HSE06's gap may be too wide as well as too narrow, and the levels' depths err with it. The edges' error also passes into the formation energies of charged states, and of those with a shallow or localised carrier.", "Another form of this crystal is 4 meV per atom lower, so this one may be unstable to a distortion that this supercell can't hold.", "With two or more holes, this defect may have a lower structure than the search found, since two O atoms can then bond, and not every pair was tried. So the values that this is likeliest to change aren't given, and the others are for the structures that were found."]}, "run_times": {"this_property": ["Our DFT code, r²SCAN single point, 8 runs: from 6 s (60 atoms, 1 k-point) to 53 s (60 atoms, 1 k-point, spin-polarised, charged cell) on 4 vCPUs, summing to 3.6 min.", "Our DFT code, HSE06 single point with band energies (12 atoms, 45 k-points, bands at 4 k-points): 39 s on 16 vCPUs (AMD EPYC).", "Our DFT code, r²SCAN single point with band energies, 2 runs (12 atoms, 147 k-points): 11 s (bands at 4 k-points) and 15 s (bands at 15 k-points) on 4 vCPUs.", "Our DFT code, r²SCAN DFPT Γ-point phonons, permittivity and Born charges with their ground state (12 atoms, 75 k-points, further k-points of its own for the field's response): 18 s on 16 vCPUs (AMD EPYC).", "pydefect, finite-size charge corrections, 25 runs: 2 to 4 s each on 4 vCPUs (AMD EPYC), summing to 57 s.", "Its runs, timed or not, include those on the perfect crystal, and any on an element, but not those behind its hull of competing phases."]}}